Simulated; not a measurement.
{"formula": "Cu2HgSiSe3S", "space_group": "Cm", "property": "self-trapping of a carrier as a small polaron", "of": {"carrier": "hole"}, "method": {"name": "r²SCAN supercell at one k-point, searched from several distortions in PBEsol, with the carrier's self-interaction avoided by taking its energy from an orbital of the distorted, neutral cell and its forces from a run with a twentieth of it", "program": "VASP 6.6.1, with our DFT code for the permittivities", "known_error": "In 34 cases in oxides and halides, of which only three were free holes, it agreed with measurement on whether a carrier traps itself."}, "notes": ["A starting distortion around a single atom was calculated for Cu, Se and S, and for no other element.", "Only a few of the crystal's bonds and sites were distorted, so a trap elsewhere isn't ruled out.", "The values leave out spin–orbit coupling.", "The remaining notes are on the crystal's structure and ground state.", "r²SCAN puts Cu's and Ag's filled d levels too high, so such a compound's gap is typically 0.6 to 1.1 eV too narrow, and can close."], "structure": {"cell": {"a": 8.026, "b": 8.051, "c": 6.669, "beta": 126.51}, "sites": [["Cu", "4b", 0, 0.2351, 0], ["Hg", "2a", 0.501, 0, 0.4883], ["Si", "2a", 1.0006, 0, 0.4774], ["Se", "2a", 0.6435, 0, 0.2122], ["Se", "4b", 0.1289, 0.2204, 0.7511], ["S", "2a", 0.0912, 0, 0.2314]], "relaxed_in": "r²SCAN", "starting_structure": "a calculated one from the Open Quantum Materials Database"}, "values": {"trapping_energy_eV": 0.0}, "ground_state": {"method": "r²SCAN", "program": "our DFT code", "energy_above_hull_meV_per_atom": 11, "magnetic_order": "none"}, "notes_on_the_results": {"notes": ["The supercell has 48 atoms, and its images lie 10.5 Å apart. In that cell, at one mean-value k-point, away from Γ, VASP relaxed seven starting distortions with PBEsol, in which none bound the hole, and then the likeliest of them with r²SCAN. In r²SCAN, at that k-point, the undistorted cell's highest filled orbital is 65% on Cu, 25% on Se and 7% on S, counting only what lies within spheres about the atoms.", "No self-trapped hole was found. From the likeliest starting structure it spread too far to count as localised in both functionals, even when the forces that it exerts on the atoms were artificially increased. So the trapping energy is given as 0. A large polaron, wider than the cell, isn't ruled out."]}, "run_times": {"this_property": ["Our DFT code, r²SCAN single point (8 atoms, 60 k-points): 10 s on 4 vCPUs (AMD EPYC).", "Our DFT code, r²SCAN DFPT permittivity and Born charges with their ground state (8 atoms, 60 k-points): 2.7 min on 16 vCPUs (AMD EPYC).", "Our DFT code, r²SCAN DFPT Γ-point phonons with their ground state (8 atoms, 60 k-points): 16 min on 16 vCPUs (AMD EPYC)."]}}